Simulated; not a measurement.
{"formula": "Li4MgN3H3", "space_group": "Imm2", "property": "relaxed structure and formation energy", "method": {"name": "r²SCAN", "program": "dft", "known_error": "On compounds other than oxides and halides in our tests, it missed measured formation enthalpies by 0.06 eV per atom and volumes by 1.6% on average. Its competing phases and elements may have used any of our builds. Put on one zero, their energies agreed within 0.13 meV per atom in nine of ten, but about one magnetic run in fifty ended in another state."}, "notes": ["A learned potential took the relaxation's first steps, and DFT finished it. No distortion of lower symmetry was looked for, except any that an order of spins or orbitals brings, so the crystal may be unstable against one.", "The hull is built from a list of measured and predicted phases of these elements, in the same method. Most of those were relaxed by a learned potential and then loosely by DFT, which in a few left the potential's cell as it was.", "The formation energy leaves out zero-point energy, which matters with so much hydrogen, and in our tests those of compounds rich in N–H bonds lay 0.06 to 0.19 eV per atom below their measured enthalpies.", "A label such as Li1 counts that element's sites, in the structure's order.", "The formation energy is relative to bcc Li, hcp Mg, N₂ molecules and H₂ molecules.", "Our list of phases has no other structure of this formula, so none was compared.", "The relaxed crystal is itself among the listed phases, one from the Materials Project.", "The gap in r²SCAN is typically 20 to 30% too narrow, by our tests."], "values": {"formation_energy_eV_per_atom": -0.654, "energy_above_hull_meV_per_atom": 0, "cohesive_energy_eV_per_atom": 3.33, "band_gap_eV": 3.35, "gap_is_direct": true, "least_direct_gap_eV": 3.35, "density_g_per_cm3": 1.77, "volume_Å3_per_atom": 8.29, "magnetic_order": "none", "dimensions_of_bonding": 3, "is_polar": true, "nearest_neighbours_Å": {"N–H": 1.02, "Li–N": 1.96, "Mg–N": 2.07}, "neighbours": {"Li1": "4 N (1 at 1.96, 2 at 2.22 and 1 at 2.28 Å) [LiN₄ tetrahedron, uneven bonds, angles 105 to 112°]", "Li2": "4 N (1 at 2.10, 1 at 2.13 and 2 at 2.14 Å) [LiN₄ tetrahedron, angles 104 to 117°]", "Mg": "4 N (2 at 2.07 and 2 at 2.16 Å) [MgN₄ tetrahedron, angles 106 to 124°]", "N1": "1 H at 1.02 Å, 2 Mg at 2.07 Å and 4 Li (2 at 2.13 and 2 at 2.28 Å)", "N2": "1 H at 1.03 Å, 6 Li at 1.96 to 2.22 Å and 1 Mg at 2.16 Å", "H1": "1 N at 1.02 Å, facing 4 N at 2.95 Å (N–H···N 121°, beyond van der Waals contact)", "H2": "1 N at 1.03 Å, facing 2 N at 2.74 Å (N–H···N 138°)"}, "shortest_distances_of_other_pairs_Å": {"Li–Li": 2.35, "Li–Mg": 2.59, "Mg–Mg": 3.65}, "lowest_mixture_of_other_formulas": [{"formula": "Li2MgN2H2", "space_group": "Pbcn", "share_of_atoms": 0.636, "formation_energy_eV_per_atom": -0.689, "structure_is_from": "the Materials Project"}, {"formula": "Li2NH", "space_group": "Pnma", "share_of_atoms": 0.364, "formation_energy_eV_per_atom": -0.582, "structure_is_from": "the Materials Project"}], "energy_above_that_mixture_meV_per_atom": -4}, "structure": {"cell": {"a": 3.647, "b": 10.578, "c": 4.727}, "sites": [["Li", "4d", 0, 0.3203, -0.0026], ["Li", "4d", 0, 0.3268, 0.5], ["Mg", "2a", 0, 0, 0.0256], ["N", "2b", 0, 0.5, 0.7309], ["N", "4d", 0, 0.1668, 0.7633], ["H", "2b", 0, 0.5, 0.9469], ["H", "4d", 0, 0.1061, 0.5934]], "relaxed_in": "r²SCAN", "before_relaxation": {"source": "a calculated one from the Materials Project", "space_group": "Imm2", "cell": {"a": 3.689, "b": 10.704, "c": 4.804}, "sites": [["Li", "4d", 0, 0.3192, 0], ["Li", "4d", 0, 0.3279, 0.5004], ["Mg", "2a", 0, 0, 0.0241], ["N", "2b", 0, 0.5, 0.726], ["N", "4d", 0, 0.1672, 0.7646], ["H", "2b", 0, 0.5, 0.9401], ["H", "4d", 0, 0.1067, 0.5966]]}}, "notes_on_the_results": {"notes": ["Through its 4 N, Li1 shares edges with 4 Li, and corners with 10 Li (Li–N–Li 106 to 177°) and 5 Mg. Through its 4 N, Li2 shares edges with 4 Li and 2 Mg, and corners with 10 Li (Li–N–Li 107 to 177°) and 1 Mg. Through its 4 N, Mg shares edges with 4 Li, and corners with 12 Li and 2 Mg (Mg–N–Mg 124°).", "No moments survive from a start with parallel spins.", "The band gap is direct, at Γ."]}, "run_times": {"relaxation_and_ground_state": ["The learned potential PET-MAD, first guess at the structure, which DFT may not use (11 atoms): 12 s on 4 vCPUs (AMD EPYC).", "r²SCAN single point, 2 runs (11 atoms): 6 s (120 k-points, spin-polarised) and 7 s (400 k-points) on 4 vCPUs.", "r²SCAN relaxation (11 atoms, 120 k-points, 7 steps): 7 s on 4 vCPUs (AMD EPYC 9R45).", "r²SCAN single point with band energies, 2 runs (11 atoms, 120 k-points): 6 s (bands at 4 k-points) and 12 s (bands at 110 k-points) on 4 vCPUs (Intel Xeon 6975P-C).", "Together these used 3.3 vCPU-minutes."]}}